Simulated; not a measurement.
{"formula": "Ba4GaAs4", "space_group": "P4_2/nmc", "property": "optical response and colour of a metal", "method": {"name": "r²SCAN+rVV10", "program": "dft", "known_error": "In our tests on 21 metals, its reflectance near 633 nm missed the measured one by 4 percentage points in the median, but by 19 to 28 in copper, TiN and AuAl₂, and in an earlier test by 38 in VN."}, "notes": ["The spectrum is that of independent particles, without local fields or spin–orbit coupling. The free electrons' damping isn't calculated, but taken as 0.1 eV. The transitions between bands are smeared by 0.1 eV, and their lifetimes, which would smooth peaks and dips, are left out.", "A reflectance is a flat surface's at normal incidence, and the colour is that of its mirror reflection in daylight. They and ε are means over polarisations. The film is free-standing and has that mean ε, and the sunlight is AM1.5G. The sphere is far smaller than the wavelength, and a value for a range is a mean over photon energy.", "The lowest plasmon is taken as the first energy at which ε₁ rises through zero with an ε₂ under 2, or under 5 if that zero is sharp. The strongest peak of energy loss can lie far higher. Over 8 eV ε₁ often grazes zero, so the plasmon can be many eV wide, and another zero could have counted. Its energy hasn't been tested against measurement."], "structure": {"origin_choice": 2, "cell": {"a": 9.399, "c": 6.803}, "sites": [["Ba", "8g", 0.25, 0.0167, 0.5572], ["Ga", "2a", 0.75, 0.25, 0.75], ["As", "8g", 0.25, 0.5244, 0.0501]], "relaxed_in": "r²SCAN+rVV10", "starting_structure": "a calculated one from the Alexandria database"}, "values": {"unscreened_plasma_energy_of_free_electrons_eV": 1.77, "polarisation_of_plasmon_and_onset": "none, as they are those of the mean ε", "lowest_plasmon_eV": 10.29, "interband_onset_eV": null, "reflectance_percent": {"450 nm": 27, "550 nm": 28, "633 nm": 27, "650 nm": 26}, "permittivity_at_633_nm": {"ε1": 8.0, "ε2": 4.2}, "interband_ε2": {"0.5 eV": 14, "0.75 eV": 4.0, "1 eV": 2.7, "1.25 eV": 2.2, "1.5 eV": 2.7, "2 eV": 4.3, "3 eV": 5.8, "5 eV": 8.5}, "colour_CIELAB": {"L*": 60, "a*": -2, "b*": 1, "C*": 3}, "sunlight_absorbed_by_an_opaque_piece_percent": 73, "daylight_through_a_10_nm_film_percent": 55, "width_of_hyperbolic_range_eV": 0.0, "absorption_of_a_small_sphere_in_water_um2_per_um3": {"400 to 700 nm": 9.9, "700 to 1350 nm": 4.9}, "mean_interband_ε2_from_800_to_2500_nm": 4.0}, "ground_state": {"method": "r²SCAN+rVV10", "program": "dft", "energy_above_hull_meV_per_atom": 62, "magnetic_order": "none"}, "notes_on_the_results": {"notes": ["The mean ε₁ first rises through zero at 0.85 eV, but with an ε₂ of 3.7 that is too damped to count as a plasmon. With such a loss a zero counts only if its width is under a fifth of its energy, and this one's width is 0.32 eV. The lowest zero that is sharp, or has little loss, is the plasmon at 10.29 eV.", "Up to 8 eV, the mean ε₂ of the transitions between bands has a local peak of 8.8 at 4.4 eV. It is already over 1 at 0.3 eV, the lowest energy that is looked at, so no onset is given. A clear window, in which it stays under 1 just above the plasmon, is looked for only where the plasmon lies under 5 eV.", "Between 0.5 and 5 eV, a small sphere of it in water absorbs with its most prominent peak at 0.79 eV, where its cross-section for each volume is 17 μm² per μm³ and ε is −2.5 + 4.1i for the polarisation that absorbs most. By 5 eV that cross-section has risen further, to 44. The sphere's plasmon needs ε₁ near −3.5 and a small ε₂.", "From 0.79 eV to 0.87 eV, ε₁ is negative for one polarisation and positive for another. But to count as hyperbolic it has to be larger in size than ε₂ in both, and no such range is 0.05 eV wide. Within that stretch it comes nearest at 0.84 eV, where ε is −0.95 + 3.6i across c and 1.1 + 4.1i along c."]}, "run_times": {"this_property": ["r²SCAN+rVV10 single point with independent-particle optics (18 atoms, 175 k-points, 314 bands, k·p interpolation between the k-points): 2.0 min on 16 vCPUs (Intel Xeon)."]}}